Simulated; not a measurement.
{"formula": "YbCuGe", "space_group": "P6_3/mmc", "property": "orbital make-up of the electronic states", "method": {"name": "r²SCAN, with Löwdin's projections of the states", "program": "our DFT code", "known_error": "In our tests on 61 crystals, our DFT code and VASP agreed within 0.05 eV on a centre and 1 point on a share nine times in ten, but another choice of orbitals often changes a share by 10 to 60% of itself, and typically moves a centre by 0.1 eV, or by 0.3 for an early metal's d and 0.7 for a metal's p."}, "notes": ["Our DFT code projects the states on free atoms' orbitals, made orthogonal by Löwdin's method, and our own script averages over energy, so counts and shares are approximate.", "A shell's centre is the mean energy of the middle 80% of its filled states, over all its element's atoms, and its marks are the means around their 10% and 90% points. Its count includes its share of the bonds, so a formally empty shell has one too.", "Energies are from the Fermi level, and states are counted down to −12 eV, or −17 for Yb 5d, Ge 4s and Ge 4p. A shell may have gaps between its marks, so its centre is a mean and needn't be a level. Weight in a distant band can pull a mark far out, and the centre too.", "Densities of states are of both spins, and are converged to about 5%, except beside narrow peaks and in dips. Those at the Fermi level are averaged over about 0.1 eV, so beside a steep edge they take in its tail.", "The rest of the states lies in shells that aren't named, such as most elements' outer s, or in no orbital, as between the atoms. Most metals' empty p shells aren't projected on, so their neighbours' counts and shares take in part of that weight.", "The d shell of Yb is wide enough to take in part of the neighbours' states, so its weight in the filled states and at the Fermi level can be too high.", "These states are calculated without spin–orbit coupling, which would split Yb 4f.", "The remaining notes are on the crystal's structure and ground state.", "A real form can lie above another if it is made at high pressure or temperature. DFT can also misrank two forms, as r²SCAN puts rutile above anatase, and hcp Co above bcc.", "r²SCAN binds trivalent Yb too weakly, by about 0.6 eV for each Yb atom beyond its usual error, and divalent YbCl₂ by 0.4, in our tests against measurement. It also puts Yb's filled 4f levels too high, which narrows the gap of a compound of divalent Yb or closes it."], "caution": "The crystal's structure or ground state is in some doubt; see the notes after the results.", "values": {"filled_shells": {"Yb 5d": {"electrons_per_atom": 2.0, "centre_eV": -3.4, "lower_mark_eV": -8.8, "upper_mark_eV": -0.4}, "Yb 4f": {"electrons_per_atom": 13.6, "centre_eV": -0.73, "lower_mark_eV": -1.1, "upper_mark_eV": -0.3}, "Cu 3d": {"electrons_per_atom": 9.7, "centre_eV": -3.14, "lower_mark_eV": -3.9, "upper_mark_eV": -2.2}, "Ge 4s": {"electrons_per_atom": 1.3, "centre_eV": -8.61, "lower_mark_eV": -9.6, "upper_mark_eV": -4.4}, "Ge 4p": {"electrons_per_atom": 3.3, "centre_eV": -2.31, "lower_mark_eV": -4.6, "upper_mark_eV": -0.3}}, "states_at_the_fermi_level_per_eV_per_atom": 1.58, "mean_states_per_eV_per_atom_in_ranges_from_the_fermi_level": {"−1.5 to 0 eV": 3.56, "−0.3 to 0 eV": 1.78, "0 to 0.3 eV": 0.78, "0 to 1.5 eV": 0.39}, "shares_at_the_fermi_level_percent": {"Yb 4f": 68, "Ge 4p": 15, "Yb 5d": 10, "Cu 3d": 4, "the rest": 2}, "states_at_the_fermi_level_per_eV_per_atom_of_its_element": {"Yb 5d": 0.48, "Yb 4f": 3.25, "Cu 3d": 0.21, "Ge 4s": 0.013, "Ge 4p": 0.71}}, "structure": {"cell": {"a": 4.167, "c": 7.626}, "sites": [["Yb", "2a", 0, 0, 0], ["Cu", "2c", "1/3", "2/3", 0.25], ["Ge", "2d", "1/3", "2/3", 0.75]], "relaxed_in": "r²SCAN", "starting_structure": "a measured one from the Crystallography Open Database"}, "ground_state": {"method": "r²SCAN", "program": "our DFT code", "energy_above_hull_meV_per_atom": 16, "magnetic_order": "antiferromagnetic", "kind_of_order_is_decided_in_this_method": false}, "notes_on_the_results": {"notes": ["Within 1.5 eV of the Fermi level the density of states, per eV and atom and averaged over about 0.1 eV, is highest (12.43) at −0.80 eV. It stays above half of that from −0.93 to −0.68 eV. Within 1.5 eV of the Fermi level it is lowest (0.086) at +0.80 eV.", "The remaining notes are on the crystal's structure and ground state.", "Its volume ends 6% larger than in the measured structure from which it began, which is beyond the usual error.", "The crystal's relaxation began in space group P6_3mc with 6 atoms in the primitive cell, and ended within 0.03 Å of the higher symmetry of space group P6_3/mmc.", "The crystal lies 16 meV per atom above another structure of this formula, one from Alexandria in space group Pnma.", "The magnetic order is undecided, since the lowest states are too close to rank with confidence. DFT often gives a metal weak moments that the real one lacks, so this one's may not be real.", "Spin–orbit coupling takes the ground state's density of states at the Fermi level from 1.58 to 2.43 per eV per atom. So large a change may come from a sharp peak, and is then unreliable.", "Spin–orbit coupling takes the ground state's largest spin moment from 0.37 to 0.23 μB."]}, "run_times": {"this_property": ["Our DFT code, r²SCAN single point with density of states (12 atoms, 225 k-points, 1,296-point k-mesh for the density of states, spin-polarised): 63 s on 16 vCPUs (AMD EPYC)."]}}